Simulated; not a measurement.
{"formula": "BaSrCaWO6", "space_group": "P222", "property": "refractive index and optical absorption", "method": {"name": "r²SCAN by independent particles, moved to HSE06's gap, without excitons, local fields, phonons or spin–orbit coupling", "program": "dft", "known_error": "In our tests on 54 crystals with direct gaps over 1.2 eV, it missed the refractive index measured below the gap by 3% on average, while Abbe numbers were about a quarter too high, and absorption near the edge was often only half the measured."}, "notes": ["If p, d or f levels of W form a band edge, spin–orbit coupling mixes them, which can brighten a weak or forbidden transition, though not one that parity forbids.", "The onsets share the error of HSE06's gap. In our tests on 35 oxides of early transition metals to which it gave over 4 eV, HSE06's gap was always wider than the measured one, mostly an edge of absorption, by 1.0 eV on average.", "The remaining notes are on the crystal's structure and ground state.", "In a wide-gap oxide of Ti, V, Nb, Ta, Mo or W, the gap in r²SCAN is typically 0 to 15% below the measured edge of absorption, by our tests."], "structure": {"cell": {"a": 8.331, "b": 8.328, "c": 8.294}, "sites": [["Ba", "1a", 0, 0, 0], ["Ba", "1b", 0.5, 0, 0], ["Ba", "1d", 0, 0, 0.5], ["Ba", "1h", 0.5, 0.5, 0.5], ["Sr", "1c", 0, 0.5, 0], ["Sr", "1e", 0.5, 0.5, 0], ["Sr", "1f", 0.5, 0, 0.5], ["Sr", "1g", 0, 0.5, 0.5], ["Ca", "4u", 0.251, 0.2507, 0.7497], ["W", "4u", 0.2494, 0.2548, 0.2514], ["O", "4u", 0.0211, 0.2415, 0.281], ["O", "4u", 0.232, 0.4806, 0.2888], ["O", "4u", 0.2179, 0.284, 0.0224], ["O", "4u", 0.2598, 0.0242, 0.2227], ["O", "4u", 0.2882, 0.2193, 0.4773], ["O", "4u", 0.4772, 0.2755, 0.215]], "relaxed_in": "r²SCAN", "starting_structure": "a calculated one from the Materials Project"}, "values": {"refractive_index_at_long_wavelengths": 2.03, "electronic_permittivity": 4.11, "refractive_index_at_589_nm": 2.08, "birefringence_at_long_wavelengths": 0.005, "birefringence_at_589_nm": 0.006, "abbe_number": 28, "onset_of_direct_absorption_at_1_per_μm_eV": 4.76, "onset_above_band_gap_eV": 0.41, "onset_of_direct_absorption_at_10_per_μm_eV": 4.97, "direct_absorption_at_589_nm_per_μm": 0, "efficiency_of_an_ideal_solar_cell_0.5_μm_thick_by_direct_absorption_percent": 0.0}, "ground_state": {"method": "r²SCAN", "program": "dft", "energy_above_hull_meV_per_atom": 16, "magnetic_order": "none"}, "notes_on_the_results": {"notes": ["Every transition is moved up by 1.01 eV, which makes the least direct gap 4.35 eV, as in HSE06. That is also its band gap.", "The transition across r²SCAN's least direct gap, at Γ, is forbidden or nearly so: its Kane energy 2|p|²/m is under 0.01 eV. The first transition at that point whose mean Kane energy is 1 eV or more lies 0.55 eV higher.", "Direct absorption that is under 1 per μm, but can still matter in a thick piece, begins at the least direct gap of 4.35 eV.", "The polarisations' onsets lie close together: their spread, from where one reaches 1 per μm to where all do, is 0.02 eV.", "Up to 11 eV, the mean ε₂, smoothed by 0.1 eV, has peaks of 7.6 at 5.9 eV and 4.4 at 9.3 eV."]}, "run_times": {"this_property": ["HSE06 single point with band energies (40 atoms, 3×3×3 k-mesh, bands at 7 k-points): 66 s on 32 vCPUs (Intel Xeon).", "r²SCAN single point with independent-particle optics (40 atoms, 36 k-points, 362 bands, k·p interpolation between the k-points): 1.9 min on 16 vCPUs (Intel Xeon).", "r²SCAN single point with independent-particle optics (40 atoms, 36 k-points, 1 k-point for the optics, 143 empty bands): 70 s on 16 vCPUs (Intel Xeon).", "Together these used 84 vCPU-minutes."]}}